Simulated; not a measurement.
{"formula": "Mg2Si2AsP3", "space_group": "C2", "property": "dielectric response", "method": {"name": "r²SCAN perturbation theory, at 0 K", "program": "dft", "known_error": "In our tests against measurements, in r²SCAN, electronic permittivities of main-group and closed-shell compounds were typically 4% too high (65 crystals), and static ones under 20 were 4% off (85, mostly measured at room temperature)."}, "notes": ["The indices and the reflectance, at normal incidence, hold well below the gap and above the vibrations, and the polarisability is by Clausius and Mossotti's relation. A single permittivity is a mean over directions, and the single index and the reflectance follow from the mean electronic permittivity. The principal indices are listed lowest first, and the birefringence is their spread.", "Tensors have x along a and y in the plane of a and b, and a Born tensor is that of the atom at its site's listed position, with a row for each direction of the field. An element's sites are numbered in the structure's order.", "The listed frequencies are harmonic, at Γ and transverse, with each degenerate set given once. Stability away from Γ wasn't calculated.", "The static permittivity is for a cell that keeps its shape, so it leaves out any part from a piezoelectric strain.", "The remaining notes are on the crystal's structure and ground state.", "The gap in r²SCAN is typically 20 to 30% too narrow, by our tests."], "values": {"static_permittivity": 10.3, "electronic_permittivity": 7.97, "ionic_permittivity": 2.34, "refractive_index": 2.82, "principal_refractive_indices": [2.801, 2.805, 2.863], "birefringence": 0.062, "reflectance_below_the_gap": 0.227, "electronic_polarisability_Å3_per_formula_unit": 28.6, "static_permittivity_tensor": [[10.5, 0, 0.2], [0, 10.2, 0], [0.2, 0, 10.3]], "electronic_permittivity_tensor": [[8.1, 0, 0.15], [0, 7.85, 0], [0.15, 0, 7.96]], "born_charges_e": [{"site": "Mg", "mean": 1.96, "tensor": [[1.8, 0.07, -0.19], [-0.09, 2.09, 0.15], [-0.19, -0.18, 2.0]]}, {"site": "Si", "mean": 2.27, "tensor": [[2.36, -0.22, 0.12], [0.25, 2.19, -0.48], [0.07, 0.41, 2.26]]}, {"site": "As", "mean": -1.89, "tensor": [[-1.85, 0, 0.1], [0, -1.8, 0], [0.01, 0, -2.02]]}, {"site": "P1", "mean": -2.2, "tensor": [[-2.35, 0, 0.09], [0, -2.1, 0], [0.21, 0, -2.16]]}, {"site": "P2", "mean": -2.19, "tensor": [[-2.07, 0.12, -0.03], [0.18, -2.33, 0.11], [0.01, 0.06, -2.17]]}], "infrared_active_frequencies_cm-1": [114, 119, 157, 168, 178, 202, 244, 268, 303, 311, 314, 326, 329, 342, 356, 413, 425, 449, 456, 472, 475], "permittivity_that_each_adds": [0.0, 0.0, 0.01, 0.0, 0.01, 0.0, 0.06, 0.1, 0.18, 0.26, 0.16, 0.04, 0.12, 0.34, 0.01, 0.02, 0.16, 0.01, 0.16, 0.35, 0.34], "other_optical_frequencies_cm-1": [], "highest_polar_longitudinal_frequency_cm-1": 508}, "structure": {"cell": {"a": 11.772, "b": 5.751, "c": 5.789, "beta": 118.86}, "sites": [["Mg", "4c", 0.129, 0, 0.8723], ["Si", "4c", 0.127, 0.512, 0.3821], ["As", "2a", 0, 0.2939, 0], ["P", "2b", 0, 0.7171, 0.5], ["P", "4c", 0.2502, 0.2594, 0.7063]], "relaxed_in": "r²SCAN", "starting_structure": "a calculated one from the Open Quantum Materials Database"}, "ground_state": {"method": "r²SCAN", "program": "dft", "energy_above_hull_meV_per_atom": 3, "magnetic_order": "none"}, "notes_on_the_results": {"notes": ["Of the 2.34 that the ions add to the mean permittivity, 0.35 comes from the vibration at 472 cm⁻¹ (kinetic energy 53% Si and 46% P), 0.34 from that at 342 cm⁻¹ (53% P and 41% Mg) and 0.34 from that at 475 cm⁻¹ (51% Si and 48% P). The lowest vibration that adds 0.1 or more is at 303 cm⁻¹ (46% P and 42% Mg), and adds 0.18. The polar vibrations' mean frequency, weighted by what each adds and taken over inverse squares, is 364 cm⁻¹. That leaves out those under 268 cm⁻¹, which together add only 0.09.", "The lowest optical vibration's kinetic energy is 37% As, 30% P and 25% Mg, and the highest one's 51% Si and 48% P."]}, "run_times": {"this_property": ["r²SCAN DFPT Γ-point phonons, permittivity and Born charges with their ground state (8 atoms, 96 k-points, 512-point k-mesh for the field's response in a reduced basis): 3.5 min on 16 vCPUs (AMD EPYC)."]}}